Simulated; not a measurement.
{"formula": "C13H18N4O2", "space_group": "P-1", "property": "band gap", "method": {"name": "HSE06, without phonons or spin–orbit coupling, but for the values that name the coupling", "program": "dft", "known_error": "In our tests on crystals of molecules or rare-gas atoms, HSE06's gap was 2 to 4.6 eV narrower than our G₀W₀'s and 3.8 narrower than one measured band gap, though 0.3 above one edge of absorption."}, "notes": ["Coordinates of k are in the reciprocal axes of the conventional cell."], "values": {"band_gap_eV": 4.85, "gap_type": "direct", "valence_top_at": "zone-boundary point k = (0.5, 0, 0.5)", "conduction_bottom_at": "zone-boundary point k = (0.5, 0, 0.5)", "least_direct_gap_eV": 4.85, "band_gap_with_spin_orbit_eV": 4.85}, "structure": {"cell": {"a": 7.64, "b": 9.395, "c": 9.617, "alpha": 71.02, "beta": 76.61, "gamma": 75.51}, "sites": [["C", "2i", 0.0225, 0.0774, 0.2877], ["C", "2i", 0.0069, 0.3119, 0.6255], ["C", "2i", 0.1107, 0.7074, 0.236], ["C", "2i", 0.1772, 0.2304, 0.6582], ["C", "2i", 0.2226, 0.0337, 0.3007], ["C", "2i", 0.2234, 0.7151, 0.6989], ["C", "2i", 0.2317, 0.421, 1.0116], ["C", "2i", 0.2775, 0.5549, 0.6792], ["C", "2i", 0.2916, 0.0662, 0.8948], ["C", "2i", 0.306, 0.651, 0.2036], ["C", "2i", 0.3566, 0.2057, 0.5609], ["C", "2i", 0.4086, 0.4028, 0.9097], ["C", "2i", 0.4181, 0.6723, 0.0625], ["H", "2i", -0.0017, 0.0849, 0.1777], ["H", "2i", 0.0257, 0.6247, 0.4835], ["H", "2i", 0.0563, 1.0032, 0.6289], ["H", "2i", 0.1389, 0.3553, 0.9996], ["H", "2i", 0.1576, 0.5004, 0.7162], ["H", "2i", 0.1623, 0.5409, 0.991], ["H", "2i", 0.2438, 0.0264, 0.4114], ["H", "2i", 0.2213, -0.0045, 0.9952], ["H", "2i", 0.2774, 0.9215, 0.2813], ["H", "2i", 0.2552, 0.3812, 0.1266], ["H", "2i", 0.3002, 0.1162, 0.2186], ["H", "2i", 0.324, 0.5632, 0.5605], ["H", "2i", 0.3443, 0.2652, 0.4449], ["H", "2i", 0.3737, 0.1299, 0.923], ["H", "2i", 0.3809, -0.008, 0.8302], ["H", "2i", 0.3778, 0.7299, 0.9548], ["H", "2i", 0.4086, 0.0835, 0.5719], ["H", "2i", 0.4595, 0.2494, 0.5895], ["O", "2i", 0.0469, 0.7715, 0.6888], ["O", "2i", 0.3257, 0.7826, 0.7205], ["N", "2i", 0.0193, 0.7951, 0.1244], ["N", "2i", 0.1547, 0.1685, 0.8083], ["N", "2i", 0.4033, 0.5687, 0.3126], ["N", "2i", 0.4231, 0.4619, 0.7592]], "relaxed_in": "r²SCAN+rVV10", "starting_structure": "a measured one from the Crystallography Open Database"}, "ground_state": {"method": "r²SCAN+rVV10", "program": "dft", "energy_above_hull_meV_per_atom": 189, "band_gap_eV": 3.95, "magnetic_order": "none"}, "notes_on_the_results": {"notes": ["The valence bands are as high at the zone-boundary point k = (0.5, 0.5, 0), to within 0.01 eV.", "Spin–orbit coupling doesn't change the gap in r²SCAN on this structure, and so is taken not to change HSE06's.", "The remaining notes are on the crystal's structure and ground state.", "Its volume ends 8% smaller than in the measured structure from which it began. The calculation leaves out thermal and zero-point expansion."]}, "run_times": {"this_property": ["HSE06 single point with band energies (74 atoms, 8 k-points, bands at 6 k-points): 70 s on 16 vCPUs (Intel Xeon).", "r²SCAN single point, 2 runs (74 atoms): 17 s (18 k-points) and 43 s (64 k-points) on 16 vCPUs (Intel Xeon).", "r²SCAN single point with band energies, 3 runs (74 atoms, 18 k-points): from 20 s (bands at 15 k-points) to 39 s (bands at 68 k-points) on 16 vCPUs, summing to 81 s.", "r²SCAN+SOC single point with band energies (74 atoms, 18 k-points, with a search for the band edges over many further k-points): 65 s on 16 vCPUs (Intel Xeon).", "Together these used 74 vCPU-minutes.", "Of these, the runs added for a study of the band edges with spin–orbit coupling (methods run: r²SCAN, r²SCAN+SOC) used 55 vCPU-minutes.", "A calculation may also rest on runs that weren't added for it."]}}